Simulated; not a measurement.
{"material": "amorphous SiO₂/largely crystalline HfO₂ with an oxide layer of 75% Ge and 25% Ce", "family": "dipole layers between amorphous silica and largely crystalline hafnia", "design": {"dopant": "Ge", "codopant": "Ce", "share": 25}, "added_cations_1e14_per_cm2": {"Ce": 1.81, "Ge": 5.44}, "method": "Learned potentials made this structure. NEP89 quenched the two films, and PET-MAD relaxed them, and then, with every mass set to 25 u, melted the middle of the stack at 5000 K, held it at 3200 K for 4.5 ps, cooled it to 1400 K in 9 ps and then to 100 K, and relaxed it. r²SCAN at 500 eV (PAW, Γ point, dipole correction) then relaxed it for up to 12 steps, towards 0.12 eV/Å. Atoms tagged 0 stayed where the potentials put them, and those tagged 2 moved as one body. The undoped stacks' and crystalline oxides' values were calculated beforehand in the DFT code, with the same PAW files. A threshold shift is the vacuum step of a blank, which is the same stack with a layer of HfO₂, less this stack's.", "check_against_measurements": "This method missed its check: for six elements, differences between mean shifts were 0.32 V off, where 0.25 was allowed and predicting no change gives 0.44. That supports a large change's direction, and not its size. The other quantities are unchecked. No measured shift was compared for Ce. No measured shift was compared for Ge.", "limits": "There is no silicon channel, gate metal or fixed charge, and the layer was put at the interface by hand. The potentials have no explicit long-range electrostatics. PET-MAD's energies favour large dipoles more than r²SCAN's do, so it probably exaggerates differences between layers. The slab's free faces can set its gap. The melt's height is fixed by an assumed volume for each oxide, which the added thickness mostly repeats.", "note": "This is one small glass. Its step scatters from glass to glass by 0.6 to 1.2 V, depending on the layer, so only the mean of many is a prediction. A state's shares are as the DFT code divides it among the atoms, and another division would give other shares.", "zero_of_the_shifts": "The blank only adds HfO₂ to HfO₂, which should shift nothing, yet its vacuum step lies 0.26 ± 0.05 V from that of the stack with no layer, for an unknown cause. So the zero of these shifts is unsure by about that much, and those from the blank were mostly more negative than the measured ones.", "threshold_shift_of_all_cells_V": {"mean": -0.281, "standard_error": 0.07, "cells": 121, "mean_from_the_stack_with_no_layer": -0.006}, "r2SCAN": {"vacuum_step_hafnia_less_silica_eV": -0.591, "slab_gap_eV": 1.009, "highest_filled_state_shares": {"Si": 0.0, "O": 0.94, "Hf": 0.04, "Ce": 0.01, "Ge": 0.01}, "lowest_empty_state_shares": {"Si": 0.0, "O": 0.04, "Hf": 0.0, "Ce": 0.96, "Ge": 0.0}, "threshold_shift_V": -0.781, "largest_force_left_eV_per_angstrom": 0.077, "dopants": {"Ce": {"effective_coordination_number": 4.55, "oxygen_bond_angstrom": 2.185, "share_of_its_oxygens_on_Si": 0.18, "share_of_its_oxygens_on_Hf": 0.64}, "Ge": {"effective_coordination_number": 4.3, "oxygen_bond_angstrom": 1.788, "share_of_its_oxygens_on_Si": 0.21, "share_of_its_oxygens_on_Hf": 0.67}}, "Si_O_Si_bridges": 42, "oxygens_on_one_Si": 12, "O_O_bonds": 0}, "structure_from_the_learned_potentials": {"cell_angstrom": [10.5, 10.5, 29.0], "elements": "Si Si Si O Si O Si O O O O Si Si Si Si O O Si O Si Si O O Si O Si O O Si O O Si O Si O Si Si O Si Si Si O O O O O O O O Si O O O O Si O O O O O O O O O O O O O O O O O O Hf Hf O O O O O O O O O Hf O O O O O O O O Hf O O O Hf O Hf O O Hf O Hf Hf Hf O O O Hf O O Hf Hf O O Hf O O Hf Hf O O O Hf Hf O O Hf Hf O Hf O O O O Hf Hf O O Hf O O Ce O Ge Ge O Ge O O Ge Ce O O O O O O Ge O Ge O O O O O", "tags": "101111000111011101011101101001101000010001110000010101001001000001010111211112112111222122212111221211221122222222112222112121111211212112121221111111111111111111111111", "positions_angstrom": [[2.838, 7.078, 11.124], [4.583, 10.281, 6.048], [6.724, 5.263, 10.617], [2.316, 2.642, 14.907], [9.903, 9.42, 11.662], [8.025, 4.379, 10.002], [7.96, 3.932, 8.433], [3.571, 0.845, 5.29], [2.392, 4.998, 7.552], [1.455, 2.971, 19.072], [6.101, 6.521, 9.706], [0.281, 6.772, 12.855], [2.43, 1.911, 5.807], [1.948, 9.823, 10.135], [5.467, 2.533, 10.394], [2.817, 0.632, 9.7], [4.439, 0.126, 7.651], [6.918, 2.543, 14.823], [9.932, 1.533, 7.306], [10.051, 3.815, 12.707], [8.426, 1.473, 11.139], [3.832, 6.647, 12.313], [4.771, 2.489, 8.828], [3.998, 6.573, 13.938], [5.572, 4.092, 10.732], [3.667, 1.329, 8.452], [3.11, 6.345, 9.696], [2.744, 3.464, 5.378], [8.448, 7.494, 6.604], [10.123, 8.278, 12.781], [3.619, 0.629, 13.634], [3.612, 7.319, 6.335], [7.093, 4.077, 14.39], [7.721, 10.218, 5.866], [0.664, 5.128, 5.686], [2.115, 6.365, 8.383], [6.062, 6.389, 8.073], [10.023, 3.563, 14.32], [2.249, 4.91, 5.927], [8.604, 1.15, 8.16], [9.87, 1.815, 5.702], [9.526, 3.234, 18.336], [1.026, 9.248, 8.934], [9.553, 8.518, 10.348], [9.361, 3.34, 5.365], [0.924, 1.578, 5.237], [7.606, 2.42, 7.975], [9.434, 7.773, 7.882], [8.337, 8.736, 5.564], [10.42, 8.04, 9.073], [4.711, 6.505, 7.213], [4.516, 1.736, 11.484], [7.852, 10.403, 7.479], [8.788, 0.077, 11.943], [9.651, 4.77, 6.108], [9.295, 4.494, 7.681], [0.679, 6.607, 9.077], [6.132, 10.405, 5.521], [3.072, 6.178, 5.278], [1.024, 3.44, 12.141], [4.128, 8.732, 5.748], [7.008, 7.414, 7.298], [8.808, 6.131, 5.774], [6.715, 4.896, 8.063], [2.352, 7.602, 7.344], [1.357, 6.714, 11.661], [8.712, 0.802, 5.123], [2.903, 8.691, 10.79], [2.51, 1.845, 7.434], [9.124, 1.131, 9.688], [7.133, 5.844, 12.02], [9.015, 2.748, 11.969], [8.659, 1.678, 23.804], [8.577, 6.781, 19.745], [8.315, 10.406, 19.698], [8.277, 1.812, 15.464], [5.607, 6.874, 14.185], [8.629, 3.429, 21.849], [9.809, 1.583, 20.275], [7.77, 8.077, 14.035], [0.974, 8.664, 23.877], [0.318, 0.952, 14.005], [1.02, 4.984, 16.689], [7.276, 1.697, 19.678], [4.783, 5.166, 22.334], [8.662, 8.67, 23.813], [8.626, 10.418, 21.857], [9.76, 8.732, 20.088], [5.903, 3.42, 22.037], [3.413, 1.671, 23.816], [8.632, 6.928, 21.848], [3.446, 5.055, 17.899], [0.659, 6.923, 22.048], [3.566, 3.702, 19.549], [4.122, 1.631, 20.073], [9.752, 5.042, 20.287], [3.415, 8.662, 23.804], [7.373, 6.92, 23.43], [4.243, 10.088, 18.121], [10.039, 5.174, 22.335], [0.48, 1.818, 16.63], [7.398, 5.262, 19.392], [7.368, 3.424, 23.43], [3.38, 6.9, 21.856], [3.318, 6.878, 19.42], [3.642, 8.721, 16.432], [10.039, 8.669, 22.347], [3.374, 10.423, 21.859], [3.374, 3.411, 21.85], [3.413, 5.157, 23.81], [10.04, 1.672, 22.342], [0.972, 1.672, 23.872], [0.97, 5.172, 23.868], [7.37, 10.422, 23.438], [0.551, 8.903, 18.425], [10.058, 6.676, 18.308], [0.651, 3.422, 22.051], [2.124, 10.418, 23.447], [6.224, 8.667, 23.861], [0.652, 10.419, 22.064], [8.168, 3.495, 19.811], [2.855, 4.316, 16.186], [6.218, 5.171, 23.859], [4.517, 5.322, 20.272], [8.66, 5.178, 23.801], [0.539, 4.777, 18.709], [3.126, 10.305, 19.805], [2.077, 8.537, 19.917], [9.602, 0.192, 18.228], [2.122, 6.914, 23.441], [7.534, 5.993, 13.963], [7.256, 8.316, 19.663], [4.782, 1.671, 22.34], [4.631, 8.712, 20.207], [6.22, 1.677, 23.863], [8.759, 6.093, 15.535], [1.962, 5.445, 19.875], [4.791, 8.666, 22.337], [10.457, 6.743, 16.09], [5.898, 10.421, 22.053], [10.406, 8.622, 16.594], [2.123, 3.418, 23.438], [5.905, 6.916, 22.039], [6.783, 10.158, 18.247], [1.986, 1.648, 12.827], [5.412, 3.419, 18.717], [9.956, 1.99, 15.111], [0.156, 1.693, 18.653], [5.718, 9.586, 12.715], [2.234, 1.44, 16.221], [6.878, 1.726, 10.661], [6.517, 1.654, 13.494], [5.757, 8.805, 18.772], [5.58, 1.604, 17.948], [2.246, 7.71, 17.617], [3.667, 5.154, 14.614], [3.29, 7.763, 14.739], [5.796, 2.317, 15.94], [9.724, 5.46, 12.622], [0.869, 10.25, 11.348], [5.177, 0.744, 12.876], [1.48, 0.332, 18.747], [6.194, 8.688, 14.189], [3.269, 2.446, 17.241], [2.46, 10.277, 16.055], [5.448, 9.34, 15.599], [4.883, 7.563, 17.893], [0.864, 6.581, 14.316]]}, "structure_after_r2SCAN": {"cell_angstrom": [10.5, 10.5, 29.0], "elements": "Si Si Si O Si O Si O O O O Si Si Si Si O O Si O Si Si O O Si O Si O O Si O O Si O Si O Si Si O Si Si Si O O O O O O O O Si O O O O Si O O O O O O O O O O O O O O O O O O Hf Hf O O O O O O O O O Hf O O O O O O O O Hf O O O Hf O Hf O O Hf O Hf Hf Hf O O O Hf O O Hf Hf O O Hf O O Hf Hf O O O Hf Hf O O Hf Hf O Hf O O O O Hf Hf O O Hf O O Ce O Ge Ge O Ge O O Ge Ce O O O O O O Ge O Ge O O O O O", "tags": "101111000111011101011101101001101000010001110000010101001001000001010111211112112111222122212111221211221122222222112222112121111211212112121221111111111111111111111111", "positions_angstrom": [[2.838, 7.114, 11.098], [4.583, 10.281, 6.048], [6.725, 5.282, 10.616], [2.128, 2.7, 14.92], [9.861, 9.418, 11.657], [8.025, 4.398, 9.997], [7.96, 3.932, 8.433], [3.571, 0.845, 5.29], [2.392, 4.998, 7.552], [1.102, 3.07, 18.996], [6.098, 6.53, 9.698], [0.269, 6.784, 12.819], [2.43, 1.911, 5.807], [1.926, 9.839, 10.133], [5.447, 2.548, 10.39], [2.792, 0.636, 9.68], [4.439, 0.126, 7.651], [6.698, 2.728, 14.801], [9.932, 1.533, 7.306], [9.978, 3.854, 12.667], [8.394, 1.472, 11.122], [3.85, 6.665, 12.257], [4.771, 2.489, 8.828], [3.94, 6.662, 13.889], [5.579, 4.105, 10.741], [3.667, 1.329, 8.452], [3.112, 6.365, 9.682], [2.744, 3.464, 5.378], [8.448, 7.494, 6.604], [10.065, 8.274, 12.777], [3.529, 0.721, 13.624], [3.612, 7.319, 6.335], [6.936, 4.251, 14.383], [7.721, 10.218, 5.866], [0.664, 5.128, 5.686], [2.115, 6.365, 8.383], [6.062, 6.389, 8.073], [9.858, 3.637, 14.276], [2.249, 4.91, 5.927], [8.604, 1.15, 8.16], [9.87, 1.815, 5.702], [9.144, 3.313, 18.263], [1.018, 9.244, 8.932], [9.536, 8.515, 10.338], [9.361, 3.34, 5.365], [0.924, 1.578, 5.237], [7.606, 2.42, 7.975], [9.434, 7.773, 7.882], [8.337, 8.736, 5.564], [10.417, 8.034, 9.075], [4.711, 6.505, 7.213], [4.464, 1.761, 11.441], [7.852, 10.403, 7.479], [8.745, 0.075, 11.921], [9.651, 4.77, 6.108], [9.295, 4.494, 7.681], [0.675, 6.598, 9.069], [6.132, 10.405, 5.521], [3.072, 6.178, 5.278], [0.962, 3.445, 12.153], [4.128, 8.732, 5.748], [7.008, 7.414, 7.298], [8.808, 6.131, 5.774], [6.715, 4.896, 8.063], [2.352, 7.602, 7.344], [1.351, 6.773, 11.629], [8.712, 0.802, 5.123], [2.906, 8.725, 10.772], [2.51, 1.845, 7.434], [9.117, 1.132, 9.685], [7.145, 5.911, 11.996], [8.969, 2.76, 11.931], [8.271, 1.782, 23.694], [8.276, 6.915, 19.626], [7.997, 10.496, 19.601], [8.033, 1.967, 15.464], [5.531, 6.972, 14.194], [8.24, 3.533, 21.74], [9.491, 1.635, 20.181], [7.671, 8.216, 14.084], [0.586, 8.768, 23.767], [0.09, 1.024, 13.998], [0.85, 5.046, 16.65], [6.974, 1.778, 19.566], [4.395, 5.271, 22.224], [8.274, 8.775, 23.703], [8.238, 10.522, 21.748], [9.427, 8.843, 19.978], [5.515, 3.524, 21.927], [3.025, 1.775, 23.706], [8.244, 7.033, 21.738], [3.322, 5.158, 17.78], [0.27, 7.027, 21.938], [3.252, 3.777, 19.429], [3.787, 1.725, 19.976], [9.371, 5.154, 20.171], [3.026, 8.766, 23.694], [6.984, 7.024, 23.32], [3.958, 10.188, 18.016], [9.651, 5.279, 22.225], [0.215, 1.941, 16.596], [7.071, 5.448, 19.194], [6.979, 3.528, 23.32], [2.992, 7.004, 21.746], [3.033, 6.923, 19.235], [3.394, 8.834, 16.315], [9.651, 8.774, 22.237], [2.985, 10.528, 21.749], [2.986, 3.515, 21.74], [3.024, 5.262, 23.7], [9.651, 1.776, 22.232], [0.584, 1.777, 23.762], [0.581, 5.276, 23.758], [6.982, 10.526, 23.328], [0.216, 9.028, 18.298], [9.805, 6.823, 18.198], [0.263, 3.526, 21.941], [1.736, 10.522, 23.337], [5.835, 8.772, 23.752], [0.264, 10.524, 21.954], [7.728, 3.654, 19.692], [2.681, 4.425, 16.11], [5.83, 5.275, 23.749], [4.17, 5.422, 20.168], [8.271, 5.283, 23.691], [0.145, 4.849, 18.581], [2.818, 10.408, 19.687], [1.788, 8.612, 19.646], [9.299, 0.278, 18.126], [1.734, 7.018, 23.331], [7.481, 6.126, 13.951], [6.922, 8.42, 19.577], [4.394, 1.776, 22.23], [4.302, 8.82, 20.097], [5.832, 1.781, 23.753], [8.794, 6.176, 15.415], [1.656, 5.502, 19.628], [4.402, 8.77, 22.227], [10.457, 6.905, 16.026], [5.51, 10.525, 21.943], [10.178, 8.792, 16.441], [1.735, 3.522, 23.329], [5.516, 7.02, 21.929], [6.496, 10.249, 18.138], [1.828, 1.645, 12.904], [5.217, 3.486, 18.752], [9.71, 2.082, 15.076], [-0.18, 1.795, 18.582], [5.661, 9.695, 12.723], [1.973, 1.555, 16.287], [6.848, 1.718, 10.646], [6.361, 1.833, 13.46], [5.439, 8.924, 18.674], [5.335, 1.705, 17.856], [1.93, 7.733, 17.315], [3.555, 5.264, 14.569], [3.204, 7.909, 14.573], [5.524, 2.538, 15.87], [9.721, 5.496, 12.541], [0.835, 10.238, 11.348], [5.084, 0.832, 12.86], [1.197, 0.458, 18.615], [6.079, 8.795, 14.217], [3.029, 2.573, 17.277], [2.234, 10.418, 15.947], [5.263, 9.464, 15.578], [4.574, 7.682, 17.773], [0.88, 6.603, 14.268]]}, "run_times": ["melt and quench of 2 cells with the learned potential PET-MAD, 64 runs (168 atoms): 2,099 to 6,248 s each on 4 vCPUs (AMD EPYC, Intel Xeon).", "r²SCAN relaxation, 127 runs (168 atoms): 336 to 10,335 s each on 16 vCPUs (AMD EPYC, Intel Xeon).", "HSE06 single point, 4 runs (168 atoms): 605 to 1,280 s each on 16 vCPUs (AMD EPYC, Intel Xeon)."]}